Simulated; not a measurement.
{"formula": "Rb2SnP2", "space_group": "Ibam", "property": "Mössbauer parameters", "of": {"nucleus": "119Sn"}, "method": {"name": "r²SCAN+rVV10", "program": "dft", "known_error": "In our tests its isomer shifts missed 27 measured ones by 0.12 mm/s on average, and its splittings were typically a quarter off, and too large for tin(II)."}, "notes": ["The parameters are for atoms at rest. Velocities are for the γ ray of 23.87 keV. The splitting has the sign of eQVzz, for the excited level's tabulated quadrupole moment Q of −132 mb (Stone, IAEA, INDC(NDS)-0833, 2021).", "The isomer shift is against CaSnO₃ or SnO₂, from the density at the nucleus by a straight line that is fitted to the measured shifts of 27 sites. How well it ranks similar crystals hasn't been tested.", "Spin–orbit coupling is left out, which can move the gradients at and beside Sn. In our tests it moved some heavy elements' by next to nothing, and Bi's in Bi₂Se₃ by over half.", "The remaining notes are on the crystal's structure and ground state.", "The gap in r²SCAN+rVV10 is typically 20 to 30% too narrow, by our tests."], "values": {"sites": {"Sn": {"isomer_shift_mm_per_s": 1.58, "quadrupole_splitting_mm_per_s": 0.15, "Vzz_1e21_V_per_m2": -1.78, "asymmetry": 0.05, "Vzz_axis": "along c"}}}, "structure": {"cell": {"a": 7.301, "b": 13.67, "c": 6.703}, "sites": [["Rb", "8j", 0.1543, 0.3526, 0], ["Sn", "4a", 0, 0, 0.25], ["P", "8j", 0.1804, 0.1008, 0]], "relaxed_in": "r²SCAN+rVV10", "starting_structure": "a calculated one, made by putting other elements into a structure from the Materials Project or the Crystallography Open Database and relaxing it with the learned potential PET-OMat"}, "ground_state": {"method": "r²SCAN+rVV10", "program": "dft", "energy_above_hull_meV_per_atom": 11, "magnetic_order": "none"}, "notes_on_the_results": {"notes": ["By Löwdin's projections, Sn's valence shell holds 1.24 s and 2.32 p electrons, of which the p orbital along the axis of Vzz holds 0.72 electrons, and the two across it 0.80 each on average. These counts move charge from anions to cations, so they compare only between sites with like neighbours, and to about 0.03 electron. In our tests an imbalance of under 0.2 electron followed the gradient poorly. In a few test crystals an s electron was worth about +3.6 mm/s of shift, and a p electron −0.4."]}, "run_times": {"this_property": ["r²SCAN+rVV10 single point with electric field gradients (10 atoms, 135 k-points): 40 s on 4 vCPUs (Intel Xeon).", "r²SCAN+rVV10 single point (10 atoms, 135 k-points): 39 s on 4 vCPUs (Intel Xeon).", "Together these used 5.3 vCPU-minutes."]}}